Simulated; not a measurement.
{"formula": "Sr2SnO4", "space_group": "I4/mmm", "property": "point defect", "of": {"defect": "interstitial H"}, "method": {"name": "DD-RSH-CAM supercell at one k-point, with the atoms held where r²SCAN left them after a search in PBEsol, and corrected for its size", "program": "VASP 6.6.1, with our DFT code for the band gap and the permittivities, and pydefect 0.10.1 for the correction", "known_error": "Hydrogen's levels were 0.13 eV from measured ones on average in eight semiconductors, though in wide gaps it came out deep where a shallow state is also seen."}, "notes": ["Charges from +1 to −1 were calculated, in a supercell of 63 atoms whose images lie 10.7 Å apart. There, at one mean-value k-point, away from Γ, VASP relaxed twelve defect structures with PBEsol, and then, with r²SCAN, the best at each charge that the defect held. A relaxation stops, often at its first step in the second functional, once it is predicted to gain under 4 meV more in the first or 8 meV in the second, and that gain is counted. One that runs out of steps may have up to 50 meV left. The size correction (after Kumagai and Oba) uses a static permittivity of 12 to 28 by axis.", "VASP then ran DD-RSH-CAM on four of the defect's structures and on the perfect cell, with the atoms held. Those are the states that were stable in r²SCAN or might become so, and the hybrid hasn't tested any other charge. The valence-band top is the perfect cell's highest level, moved by r²SCAN's step from its k-point to the true top, and the gap of 6.0 eV is DD-RSH-CAM's by our DFT code. These values leave out spin–orbit coupling, which hardly changes the ground state's gap. DD-RSH-CAM's share of exact exchange falls from 100% at short range to 28% at long range, which is the inverse of the crystal's electronic permittivity, and is half way between at 0.3 Å.", "Only its likeliest places were calculated, so a lower one may have been missed. Only the nearest neighbours are listed, so longer bonds may be left out.", "In our tests on nine oxides of Zn, Cd or main-group metals, DD-RSH-CAM's gap was always wider than the measured one, by 0.7 eV on average. So this gap may be too wide, and levels may lie nearer one edge or both than is given.", "The remaining notes are on the crystal's structure and ground state.", "The gap in r²SCAN is typically 20 to 30% too narrow, by our tests."], "caution": "Some of these results are doubtful; see the notes after them.", "structure": {"cell": {"a": 4.057, "c": 12.622}, "sites": [["Sr", "4e", 0, 0, 0.3537], ["Sn", "2a", 0, 0, 0], ["O", "4c", 0, 0.5, 0], ["O", "4e", 0, 0, 0.1633]], "relaxed_in": "r²SCAN", "starting_structure": "a calculated one from the Materials Project"}, "values": {"host_band_gap_eV": 6.03, "stable_charges": [1, -1], "transition_levels": [{"charges": "+1/-1", "above_valence_band_eV": 4.55, "below_conduction_band_eV": 1.48}]}, "ground_state": {"method": "r²SCAN", "program": "our DFT code", "energy_above_hull_meV_per_atom": 6, "magnetic_order": "none"}, "notes_on_the_results": {"notes": ["As the Fermi level rises through the gap, the defect's charge goes from +1 to −1. (+1/−1) lies 4.55 eV above the valence-band top and 1.48 eV below the conduction-band bottom. It takes more than one electron at once (negative U), and there the charge 0 lies 1.36 eV higher.", "Counting from the valence-band top, the study from r²SCAN's energies, in HSE06's gap of 4.5 eV, has (+1/−1) at 3.40 eV. That puts (+1/−1) 1.11 eV below HSE06's conduction-band bottom.", "At a charge of +1, it has 1 O at 0.96 Å. At a charge of −1, it has 4 Sr at 2.37 Å and 4 O at 2.70 Å.", "At a charge of −1 at least one starting structure didn't settle, or rearranged the whole cell, and is left out.", "The remaining notes are on the crystal's structure and ground state.", "The crystal lies 6 meV per atom above another structure of this formula, one from the Materials Project in space group P4_2/ncm."]}, "run_times": {"this_property": ["Our DFT code, r²SCAN DFPT permittivity and Born charges with their ground state (7 atoms, 100 k-points, further k-points of its own for the field's response): 9 s on 4 vCPUs (AMD EPYC).", "Our DFT code, RPA@r²SCAN dielectric matrix at one q-point with its ground state (7 atoms, 9 k-points, 932 empty bands, 150 eV screening cutoff): 7 s on 16 vCPUs (AMD EPYC).", "Our DFT code, DD-RSH-CAM single point (7 atoms, 75 k-points): 12 s on 16 vCPUs (AMD EPYC).", "Our DFT code, DD-RSH-CAM's screened stand-in single point with band energies (7 atoms, 75 k-points, bands at 2 k-points): 22 s on 16 vCPUs (AMD EPYC).", "Our DFT code, r²SCAN single point (7 atoms, 100 k-points): 3 s on 4 vCPUs (AMD EPYC).", "Our DFT code, HSE06 single point with band energies (7 atoms, 75 k-points, bands at 2 k-points): 16 s on 16 vCPUs (AMD EPYC).", "Our DFT code, r²SCAN single point with band energies (7 atoms, 243 k-points, bands at 4 k-points): 4 s on 4 vCPUs (AMD EPYC).", "Our DFT code, r²SCAN DFPT Γ-point phonons, permittivity and Born charges with their ground state (7 atoms, 100 k-points, further k-points of its own for the field's response): 16 s on 4 vCPUs (AMD EPYC).", "pydefect, finite-size charge corrections, 17 runs: 2 to 3 s each on 4 vCPUs (AMD EPYC), summing to 41 s.", "Its runs, timed or not, include those on the perfect crystal, and the semilocal search for the defect's structures."]}}